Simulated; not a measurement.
{"formula": "Ba2CaPdO6", "space_group": "Fm-3m", "property": "magnetic moments under pressure", "method": {"name": "r²SCAN, from cells of slightly less and more volume with the shape and atoms relaxed, at 0 K", "program": "dft", "known_error": "In our tests of r²SCAN on three strongly magnetic metals, the net moment's fall with pressure was within 12% of the measured one in two of them, but three times too small in YFe₂, and in 29 crystals whose d ln m/d ln V was 1 or more, another meta-GGA found no magnetic order in half, and typically differed by a factor of two in the rest."}, "notes": ["The remaining notes are on the crystal's structure and ground state.", "Without a U, r²SCAN can turn an insulating oxide or halide with moments into a metal.", "r²SCAN can give a metal moments that are too large, or that the real one lacks, and can choose the wrong order."], "structure": {"cell": {"a": 8.362}, "sites": [["Ba", "8c", 0.25, 0.25, 0.25], ["Ca", "4a", 0, 0, 0], ["Pd", "4b", 0.5, 0.5, 0.5], ["O", "24e", 0.2674, 0, 0]], "relaxed_in": "r²SCAN", "starting_structure": "a calculated one from the Open Quantum Materials Database"}, "values": {"log_moment_slope_with_log_volume": 0.16, "hydrostatic_bulk_modulus_GPa": 113}, "ground_state": {"method": "r²SCAN", "program": "dft", "energy_above_hull_meV_per_atom": 91, "magnetic_order": "ferromagnetic"}, "notes_on_the_results": {"notes": ["With 2% less and more volume (steps of 0.02 in ln V), and the shape and atoms relaxed, in the same magnetic order, the pressure changes by +2.36 and −2.16 GPa, which is a bulk modulus of 113 GPa.", "The integral of the spin density's size, which is 0.21 μB per atom, changes by −0.31% when squeezed and by +0.33% when stretched, so d ln m/d ln V is 0.16. The net moment doesn't change.", "The remaining notes are on the crystal's structure and ground state.", "The crystal's relaxation began in space group P2_1/c with 20 atoms in the primitive cell, and ended within 0.03 Å of the higher symmetry of space group Fm-3m."]}, "run_times": {"this_property": ["r²SCAN relaxation in a fixed cell, 7 runs (20 atoms, 294 k-points, spin-polarised): from 48 s (3 steps) to 4.1 min (4 steps) on 16 vCPUs, summing to 13 min."]}}